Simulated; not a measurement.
{"formula": "BaBSe3", "space_group": "P2_1/c", "property": "orbital make-up of the electronic states", "method": {"name": "r²SCAN+rVV10, with Löwdin's projections of the states", "program": "our DFT code", "known_error": "In our tests on 61 crystals, our DFT code and VASP agreed within 0.05 eV on a centre and 1 point on a share nine times in ten, but another choice of orbitals often changes a share by 10 to 60% of itself, and typically moves a centre by 0.1 eV, or by 0.3 for an early metal's d and 0.7 for a metal's p."}, "notes": ["Our DFT code projects the states on free atoms' orbitals, made orthogonal by Löwdin's method, and our own script averages over energy, so counts and shares are approximate.", "A shell's centre is the mean energy of the middle 80% of its filled states, over all its element's atoms, and its marks are the means around their 10% and 90% points. Its count includes its share of the bonds, so a formally empty shell has one too.", "Energies are from the valence-band top, and states are counted down to −17 eV. A shell may have gaps between its marks, so its centre is a mean and needn't be a level. Weight in a distant band can pull a mark far out, and the centre too.", "The shares of the highest filled and the lowest empty state are means over any states that are degenerate with them. Those within 0.3 eV can differ, since a flatter band nearby can outweigh that state.", "The rest of the states lies in shells that aren't named, such as most elements' outer s, or in no orbital, as between the atoms. Most metals' empty p shells aren't projected on, so their neighbours' counts and shares take in part of that weight.", "The empty d shell of Ba is projected on for the shares, and not for the counts.", "The d shell of Ba is wide enough to take in part of the neighbours' states, so its weight in the filled states can be too high.", "These states are calculated without spin–orbit coupling, which would split Ba 5p and Se 4p.", "The remaining notes are on the crystal's structure and ground state.", "The gap in r²SCAN+rVV10 is typically 20 to 30% too narrow, by our tests."], "structure": {"cell": {"a": 8.208, "b": 6.921, "c": 12.024, "beta": 127.72}, "sites": [["Ba", "4e", 0.2249, 0.2126, 0.1441], ["B", "4e", 0.3131, 0.7169, 0.491], ["Se", "4e", 0.1463, 0.5212, 0.3539], ["Se", "4e", 0.2637, 0.7, 0.123], ["Se", "4e", 0.4386, 0.1655, 0.4836]], "relaxed_in": "r²SCAN+rVV10", "starting_structure": "a calculated one from the Alexandria database"}, "values": {"filled_shells": {"Ba 5p": {"electrons_per_atom": 6.0, "centre_eV": -12.51, "lower_mark_eV": -13.2, "upper_mark_eV": -11.9}, "B 2p": {"electrons_per_atom": 2.3, "centre_eV": null, "lower_mark_eV": null, "upper_mark_eV": -1.9}, "Se 4p": {"electrons_per_atom": 4.6, "centre_eV": -2.28, "lower_mark_eV": -5.4, "upper_mark_eV": -0.5}}, "shares_within_0.3_eV_of_the_valence_band_top_percent": {"Se 4p": 89, "Ba 5d": 6, "B 2p": 2, "the rest": 3}, "shares_within_0.3_eV_of_the_conduction_band_bottom_percent": {"Se 4p": 58, "B 2p": 28, "Ba 5d": 6, "the rest": 8}, "shares_of_the_highest_filled_state_percent": {"Se 4p": 91, "Ba 5d": 4, "B 2p": 2, "the rest": 4}, "shares_of_the_lowest_empty_state_percent": {"Se 4p": 60, "B 2p": 27, "Ba 5d": 6, "the rest": 8}}, "ground_state": {"method": "r²SCAN+rVV10", "program": "our DFT code", "energy_above_hull_meV_per_atom": 59, "magnetic_order": "none"}, "notes_on_the_results": {"notes": ["Part of B 2p lies far down, among the s bands, which pull its lower mark down to −12.9 eV, and can pull its centre too, which comes out at −5.48 eV, so neither is given as a value.", "The highest energy at which Ba 5p holds most of the states is −12.16 eV, with no empty range between that and the next filled states."]}, "run_times": {"this_property": ["Our DFT code, r²SCAN+rVV10 single point with density of states, 2 runs (20 atoms, 36 k-points, 336-point k-mesh for the density of states): 57 to 66 s each on 16 vCPUs (AMD EPYC).", "Of these, the runs added for the analysis of the shells (methods run: r²SCAN+rVV10) used 18 vCPU-minutes.", "Of these, the runs added for the analysis of the band edges (methods run: r²SCAN+rVV10) used 15 vCPU-minutes.", "A calculation may also rest on runs that weren't added for it."]}}